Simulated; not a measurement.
{"material": "amorphous Zr₀.₈Mg₀.₂O₁.₈ on 4H-SiC", "family": "amorphous insulators on GaN and silicon carbide", "design": {"channel": "4H-SiC", "host": "Zr", "guest": "Mg", "share": 0.2, "nitrogen": 0}, "what": "one periodic stack of amorphous Zr₀.₈Mg₀.₂O₁.₈ and 4H-SiC(0001), with two interfaces", "formula": "Mg7Zr28C120H24O75Si120", "method": "Quenched from the melt with the learned potential PET-MAD, and partly relaxed in r²SCAN with the channel's inner planes held. The barriers use this stack's line-up, HSE06 edges for the channel, and dielectric-dependent PBE0 edges for the vibrating glass. The channel is two mirrored halves, whose backs are capped with hydrogen and face each other across a gap.", "check_against_measurements": {"summary": "Barriers for holes were compared with 18 photoemission values from three groups, mostly of simple oxides on GaN. A change of insulator within one group's values was 0.63 eV off, against 1.03 eV for predicting no change, but among the metal oxides alone it was hardly better than predicting no change. Barriers for electrons failed the same check (1.6 eV off, no better than no change), and oxynitrides, the interface's own dipole and the other properties are unchecked.", "properties": {"barrier for holes": {"bar": "missed, with an error in a change of 0.63 eV, where 0.5 was allowed and predicting no change gives 1.03", "least_change_taken_as_resolved": "0.65 eV"}}, "failed": {"barrier for electrons": "an error in a change of 1.63 eV, against a bar of 0.50 and 1.60 for predicting no change"}}, "known_limit": "Against 12 measured cases on GaN and SiC, ten of this method's conduction edges were within about 0.8 eV, as often high as low. MgO's was about 3 eV too low, and that of an oxide of Al and Ti 1.5 eV too high. So a change in the barrier for electrons between insulators was no better than predicting none.", "caveats": ["By our own rule, a cell is partly crystallised if its cations' strongest Bragg peak is over half a perfect crystal's. Glassy ones have 0.15 to 0.4 of it, and some lie between.", "The hybrid's gaps of these glasses can miss those of real films by about 2 eV either way. Silica's is 9.9 eV against a measured 8.9 (Afanas'ev and Stesmans, 2000), and MgO's barriers on GaN are 2.3 eV for holes and 0.1 for electrons, against a measured 1.2 and 2.8 (Supardan and colleagues, 2019)."], "quench_ps": 13.8, "partly_crystallised": false, "strongest_bragg_peak_of_the_cations": 0.373, "barriers_ev": {"electrons": 0.506, "holes": 2.233}, "r2scan_gap_at_one_k_point_ev": 2.883, "largest_force_left_ev_angstrom": 0.033, "structure_from_learned_potential": {"lattice_angstrom": [[9.228, 5.328, 0.0], [-9.228, 5.328, 0.0], [0.0, 0.0, 43.974]], "sites_fractional": [["Si", 0.0048, 0.5033, 0.6246], ["Si", 0.1678, 0.8357, 0.6244], ["Si", 0.9972, 0.0016, 0.6239], ["Si", 0.1658, 0.3366, 0.6221], ["Si", 0.3346, 0.6683, 0.6233], ["Si", 0.3282, 0.1675, 0.6227], ["Si", 0.4999, 0.4973, 0.6243], ["Si", 0.6648, 0.8326, 0.6229], ["Si", 0.4989, 0.0021, 0.6215], ["Si", 0.6653, 0.3347, 0.6216], ["Si", 0.8315, 0.667, 0.6245], ["Si", 0.8297, 0.1672, 0.6236], ["C", 0.1688, 0.6697, 0.6093], ["C", 0.3316, 0.0013, 0.6088], ["C", 0.1623, 0.1677, 0.6087], ["C", 0.3349, 0.5019, 0.6093], ["C", 0.4997, 0.8344, 0.6089], ["C", 0.4974, 0.3325, 0.6084], ["C", 0.6657, 0.6661, 0.6095], ["C", 0.831, 0.0004, 0.6093], ["C", 0.6657, 0.1678, 0.6082], ["C", 0.8359, 0.5029, 0.6098], ["C", 0.9993, 0.8346, 0.6103], ["C", 0.9977, 0.3342, 0.6093], ["Si", 0.167, 0.6673, 0.5663], ["Si", 0.3328, 0.0001, 0.5659], ["Si", 0.1656, 0.1666, 0.5659], ["Si", 0.3339, 0.5004, 0.5661], ["Si", 0.4998, 0.8332, 0.5658], ["Si", 0.4993, 0.3332, 0.5658], ["Si", 0.6665, 0.6663, 0.5663], ["Si", 0.8331, 0.0001, 0.5661], ["Si", 0.6666, 0.1669, 0.5656], ["Si", 0.8343, 0.501, 0.5664], ["Si", 0.9998, 0.8334, 0.5666], ["Si", 0.9993, 0.3335, 0.5662], ["C", 0.1667, 0.5, 0.5517], ["C", 0.3333, 0.8333, 0.5517], ["C", 0.1667, 1.0, 0.5517], ["C", 0.3333, 0.3333, 0.5517], ["C", 0.5, 0.6667, 0.5517], ["C", 0.5, 0.1667, 0.5517], ["C", 0.6667, 0.5, 0.5517], ["C", 0.8333, 0.8333, 0.5517], ["C", 0.6667, 1.0, 0.5517], ["C", 0.8333, 0.3333, 0.5517], ["C", 0.0, 0.6667, 0.5517], ["C", 0.0, 0.1667, 0.5517], ["Si", 0.1667, 0.5, 0.5087], ["Si", 0.3333, 0.8333, 0.5087], ["Si", 0.1667, 1.0, 0.5087], ["Si", 0.3333, 0.3333, 0.5087], ["Si", 0.5, 0.6667, 0.5087], ["Si", 0.5, 0.1667, 0.5087], ["Si", 0.6667, 0.5, 0.5087], ["Si", 0.8333, 0.8333, 0.5087], ["Si", 0.6667, 1.0, 0.5087], ["Si", 0.8333, 0.3333, 0.5087], ["Si", 0.0, 0.6667, 0.5087], ["Si", 0.0, 0.1667, 0.5087], ["C", 0.1667, 0.6667, 0.4943], ["C", 0.3333, 0.0, 0.4943], ["C", 0.1667, 0.1667, 0.4943], ["C", 0.3333, 0.5, 0.4943], ["C", 0.5, 0.8333, 0.4943], ["C", 0.5, 0.3333, 0.4943], ["C", 0.6667, 0.6667, 0.4943], ["C", 0.8333, 0.0, 0.4943], ["C", 0.6667, 0.1667, 0.4943], ["C", 0.8333, 0.5, 0.4943], ["C", 0.0, 0.8333, 0.4943], ["C", 0.0, 0.3333, 0.4943], ["Si", 0.1667, 0.6667, 0.4514], ["Si", 0.3333, 0.0, 0.4514], ["Si", 0.1667, 0.1667, 0.4514], ["Si", 0.3333, 0.5, 0.4514], ["Si", 0.5, 0.8333, 0.4514], ["Si", 0.5, 0.3333, 0.4514], ["Si", 0.6667, 0.6667, 0.4514], ["Si", 0.8333, 0.0, 0.4514], ["Si", 0.6667, 0.1667, 0.4514], ["Si", 0.8333, 0.5, 0.4514], ["Si", 0.0, 0.8333, 0.4514], ["Si", 0.0, 0.3333, 0.4514], ["C", 1.0, 0.5, 0.4372], ["C", 0.1667, 0.8333, 0.4372], ["C", 0.0, 0.0, 0.4372], ["C", 0.1667, 0.3333, 0.4372], ["C", 0.3333, 0.6667, 0.4372], ["C", 0.3333, 0.1667, 0.4372], ["C", 0.5, 0.5, 0.4372], ["C", 0.6667, 0.8333, 0.4372], ["C", 0.5, 1.0, 0.4372], ["C", 0.6667, 0.3333, 0.4372], ["C", 0.8333, 0.6667, 0.4372], ["C", 0.8333, 0.1667, 0.4372], ["Si", 1.0, 0.5, 0.3942], ["Si", 0.1667, 0.8333, 0.3942], ["Si", 0.0, 0.0, 0.3942], ["Si", 0.1667, 0.3333, 0.3942], ["Si", 0.3333, 0.6667, 0.3942], ["Si", 0.3333, 0.1667, 0.3942], ["Si", 0.5, 0.5, 0.3942], ["Si", 0.6667, 0.8333, 0.3942], ["Si", 0.5, 1.0, 0.3942], ["Si", 0.6667, 0.3333, 0.3942], ["Si", 0.8333, 0.6667, 0.3942], ["Si", 0.8333, 0.1667, 0.3942], ["C", 0.1667, 0.6667, 0.3798], ["C", 0.3333, 0.0, 0.3798], ["C", 0.1667, 0.1667, 0.3798], ["C", 0.3333, 0.5, 0.3798], ["C", 0.5, 0.8333, 0.3798], ["C", 0.5, 0.3333, 0.3798], ["C", 0.6667, 0.6667, 0.3798], ["C", 0.8333, 0.0, 0.3798], ["C", 0.6667, 0.1667, 0.3798], ["C", 0.8333, 0.5, 0.3798], ["C", 0.0, 0.8333, 0.3798], ["C", 0.0, 0.3333, 0.3798], ["H", 0.1667, 0.6667, 0.3555], ["H", 0.3333, 0.0, 0.3555], ["H", 0.1667, 0.1667, 0.3555], ["H", 0.3333, 0.5, 0.3555], ["H", 0.5, 0.8333, 0.3555], ["H", 0.5, 0.3333, 0.3555], ["H", 0.6667, 0.6667, 0.3555], ["H", 0.8333, 0.0, 0.3555], ["H", 0.6667, 0.1667, 0.3555], ["H", 0.8333, 0.5, 0.3555], ["H", 0.0, 0.8333, 0.3555], ["H", 0.0, 0.3333, 0.3555], ["Si", 0.0016, 0.5057, 0.9991], ["Si", 0.1708, 0.8386, 0.9977], ["Si", 0.0064, 0.0075, 0.9998], ["Si", 0.1666, 0.3383, 0.0], ["Si", 0.3348, 0.6689, 0.9991], ["Si", 0.3379, 0.1732, 0.0017], ["Si", 0.5026, 0.5044, 0.0005], ["Si", 0.6706, 0.8402, 0.9993], ["Si", 0.4958, 0.0002, 0.001], ["Si", 0.6674, 0.3358, 0.9982], ["Si", 0.8357, 0.6768, 0.9992], ["Si", 0.8334, 0.1715, 0.0012], ["C", 0.1691, 0.6715, 0.013], ["C", 0.3323, 0.0023, 0.0147], ["C", 0.1689, 0.1731, 0.0144], ["C", 0.3339, 0.503, 0.0142], ["C", 0.5014, 0.835, 0.0138], ["C", 0.5042, 0.339, 0.0146], ["C", 0.6689, 0.6732, 0.0138], ["C", 0.8373, 0.0049, 0.014], ["C", 0.6646, 0.1678, 0.0142], ["C", 0.8348, 0.5067, 0.0131], ["C", 0.0045, 0.8392, 0.0133], ["C", 0.0006, 0.3384, 0.0142], ["Si", 0.167, 0.6677, 0.0566], ["Si", 0.3328, 0.9998, 0.0574], ["Si", 0.1667, 0.1678, 0.0574], ["Si", 0.3332, 0.5005, 0.0572], ["Si", 0.5003, 0.8332, 0.0571], ["Si", 0.5013, 0.3345, 0.0573], ["Si", 0.6672, 0.6678, 0.057], ["Si", 0.834, 0.0005, 0.0572], ["Si", 0.666, 0.167, 0.0572], ["Si", 0.8334, 0.5013, 0.0565], ["Si", 0.0011, 0.8341, 0.0568], ["Si", 0.0002, 0.3344, 0.0573], ["C", 0.1667, 0.5, 0.0714], ["C", 0.3333, 0.8333, 0.0714], ["C", 0.1667, 1.0, 0.0714], ["C", 0.3333, 0.3333, 0.0714], ["C", 0.5, 0.6667, 0.0714], ["C", 0.5, 0.1667, 0.0714], ["C", 0.6667, 0.5, 0.0714], ["C", 0.8333, 0.8333, 0.0714], ["C", 0.6667, 1.0, 0.0714], ["C", 0.8333, 0.3333, 0.0714], ["C", 0.0, 0.6667, 0.0714], ["C", 0.0, 0.1667, 0.0714], ["Si", 0.1667, 0.5, 0.1145], ["Si", 0.3333, 0.8333, 0.1145], ["Si", 0.1667, 1.0, 0.1145], ["Si", 0.3333, 0.3333, 0.1145], ["Si", 0.5, 0.6667, 0.1145], ["Si", 0.5, 0.1667, 0.1145], ["Si", 0.6667, 0.5, 0.1145], ["Si", 0.8333, 0.8333, 0.1145], ["Si", 0.6667, 1.0, 0.1145], ["Si", 0.8333, 0.3333, 0.1145], ["Si", 0.0, 0.6667, 0.1145], ["Si", 0.0, 0.1667, 0.1145], ["C", 0.1667, 0.6667, 0.1289], ["C", 0.3333, 0.0, 0.1289], ["C", 0.1667, 0.1667, 0.1289], ["C", 0.3333, 0.5, 0.1289], ["C", 0.5, 0.8333, 0.1289], ["C", 0.5, 0.3333, 0.1289], ["C", 0.6667, 0.6667, 0.1289], ["C", 0.8333, 0.0, 0.1289], ["C", 0.6667, 0.1667, 0.1289], ["C", 0.8333, 0.5, 0.1289], ["C", 0.0, 0.8333, 0.1289], ["C", 0.0, 0.3333, 0.1289], ["Si", 0.1667, 0.6667, 0.1718], ["Si", 0.3333, 0.0, 0.1718], ["Si", 0.1667, 0.1667, 0.1718], ["Si", 0.3333, 0.5, 0.1718], ["Si", 0.5, 0.8333, 0.1718], ["Si", 0.5, 0.3333, 0.1718], ["Si", 0.6667, 0.6667, 0.1718], ["Si", 0.8333, 0.0, 0.1718], ["Si", 0.6667, 0.1667, 0.1718], ["Si", 0.8333, 0.5, 0.1718], ["Si", 0.0, 0.8333, 0.1718], ["Si", 0.0, 0.3333, 0.1718], ["C", 1.0, 0.5, 0.186], ["C", 0.1667, 0.8333, 0.186], ["C", 0.0, 0.0, 0.186], ["C", 0.1667, 0.3333, 0.186], ["C", 0.3333, 0.6667, 0.186], ["C", 0.3333, 0.1667, 0.186], ["C", 0.5, 0.5, 0.186], ["C", 0.6667, 0.8333, 0.186], ["C", 0.5, 1.0, 0.186], ["C", 0.6667, 0.3333, 0.186], ["C", 0.8333, 0.6667, 0.186], ["C", 0.8333, 0.1667, 0.186], ["Si", 1.0, 0.5, 0.229], ["Si", 0.1667, 0.8333, 0.229], ["Si", 0.0, 0.0, 0.229], ["Si", 0.1667, 0.3333, 0.229], ["Si", 0.3333, 0.6667, 0.229], ["Si", 0.3333, 0.1667, 0.229], ["Si", 0.5, 0.5, 0.229], ["Si", 0.6667, 0.8333, 0.229], ["Si", 0.5, 1.0, 0.229], ["Si", 0.6667, 0.3333, 0.229], ["Si", 0.8333, 0.6667, 0.229], ["Si", 0.8333, 0.1667, 0.229], ["C", 0.1667, 0.6667, 0.2434], ["C", 0.3333, 0.0, 0.2434], ["C", 0.1667, 0.1667, 0.2434], ["C", 0.3333, 0.5, 0.2434], ["C", 0.5, 0.8333, 0.2434], ["C", 0.5, 0.3333, 0.2434], ["C", 0.6667, 0.6667, 0.2434], ["C", 0.8333, 0.0, 0.2434], ["C", 0.6667, 0.1667, 0.2434], ["C", 0.8333, 0.5, 0.2434], ["C", 0.0, 0.8333, 0.2434], ["C", 0.0, 0.3333, 0.2434], ["H", 0.1667, 0.6667, 0.2677], ["H", 0.3333, 0.0, 0.2677], ["H", 0.1667, 0.1667, 0.2677], ["H", 0.3333, 0.5, 0.2677], ["H", 0.5, 0.8333, 0.2677], ["H", 0.5, 0.3333, 0.2677], ["H", 0.6667, 0.6667, 0.2677], ["H", 0.8333, 0.0, 0.2677], ["H", 0.6667, 0.1667, 0.2677], ["H", 0.8333, 0.5, 0.2677], ["H", 0.0, 0.8333, 0.2677], ["H", 0.0, 0.3333, 0.2677], ["Zr", 0.8213, 0.0531, 0.7549], ["Zr", 0.6924, 0.5908, 0.8772], ["O", 0.9554, 0.7857, 0.7148], ["O", 0.4908, 0.5325, 0.8982], ["O", 0.6876, 0.8618, 0.9615], ["O", 0.7968, 0.4293, 0.7087], ["O", 0.086, 0.5943, 0.7191], ["O", 0.3434, 0.6701, 0.6612], ["O", 0.0192, 0.0106, 0.9619], ["O", 0.6843, 0.9335, 0.7866], ["O", 0.3639, 0.5073, 0.8474], ["Zr", 0.2634, 0.5072, 0.8062], ["O", 0.0335, 0.9208, 0.9052], ["Zr", 0.5082, 0.9463, 0.8105], ["O", 0.2637, 0.2743, 0.911], ["O", 0.897, 0.024, 0.8399], ["Zr", 0.7561, 0.3333, 0.8806], ["O", 0.1432, 0.5148, 0.7685], ["O", 0.4231, 0.9388, 0.7688], ["O", 0.0844, 0.7711, 0.7747], ["O", 0.4974, 0.5105, 0.9634], ["O", 0.8658, 0.4769, 0.7813], ["Zr", 0.9054, 0.6653, 0.8065], ["O", 0.7596, 0.6801, 0.8373], ["O", 0.6863, 0.9013, 0.7188], ["O", 0.9235, 0.2483, 0.7772], ["O", 0.762, 0.1869, 0.8471], ["Mg", 0.7356, 0.8263, 0.8153], ["O", 0.6225, 0.171, 0.7941], ["O", 0.3326, 0.6623, 0.9612], ["Mg", 0.988, 0.653, 0.6874], ["O", 0.8438, 0.4782, 0.8422], ["O", 0.0596, 0.871, 0.8295], ["O", 0.8298, 0.1743, 0.9638], ["O", 0.2331, 0.1362, 0.8539], ["O", 0.1665, 0.3461, 0.6596], ["O", 0.9919, 0.0111, 0.7771], ["O", 0.6626, 0.1341, 0.8997], ["O", 0.9973, 0.5023, 0.9616], ["Zr", 0.1944, 0.5128, 0.6943], ["Mg", 0.1041, 0.5283, 0.8754], ["O", 0.8291, 0.668, 0.6623], ["O", 0.2135, 0.1013, 0.7148], ["Zr", 0.1078, 0.1871, 0.6931], ["O", 0.1749, 0.8411, 0.662], ["Mg", 0.6185, 0.5986, 0.7575], ["O", 0.5073, 0.2219, 0.705], ["O", 0.6604, 0.8294, 0.6607], ["O", 0.2367, 0.8828, 0.7253], ["O", 0.4991, 0.8535, 0.9096], ["Zr", 0.9374, 0.4085, 0.743], ["Zr", 0.2063, 0.07, 0.9313], ["O", 0.562, 0.3617, 0.8678], ["Zr", 0.8149, 0.8337, 0.6944], ["Zr", 0.3437, 0.4828, 0.9348], ["O", 0.8378, 0.0383, 0.9137], ["Zr", 0.2459, 0.7341, 0.757], ["O", 0.1677, 0.7344, 0.8853], ["O", 0.944, 0.3761, 0.899], ["O", 0.0147, 0.3149, 0.7111], ["O", 0.2737, 0.376, 0.7161], ["Zr", 0.0823, 0.0782, 0.8186], ["O", 0.1621, 0.3465, 0.9619], ["O", 0.0301, 0.5185, 0.6615], ["Mg", 0.8313, 0.5158, 0.9458], ["O", 0.3821, 0.9664, 0.8413], ["Zr", 0.8682, 0.3337, 0.8132], ["O", 0.9862, 0.0052, 0.6617], ["Zr", 0.8557, 0.8631, 0.9301], ["O", 0.4257, 0.5222, 0.7766], ["O", 0.2075, 0.2833, 0.799], ["O", 0.3367, 0.1727, 0.9651], ["O", 0.4982, 0.0023, 0.6594], ["O", 0.5423, 0.3884, 0.7466], ["Zr", 0.7508, 0.0146, 0.8712], ["O", 0.3054, 0.158, 0.6594], ["O", 0.5074, 0.4849, 0.6611], ["O", 0.1835, 0.8461, 0.9599], ["O", 0.3452, 0.7258, 0.8016], ["O", 0.7423, 0.1924, 0.7359], ["Zr", 0.3669, 0.3416, 0.8696], ["O", 0.6761, 0.3385, 0.9617], ["Zr", 0.3314, 0.3227, 0.7569], ["Zr", 0.5085, 0.8354, 0.6928], ["O", 0.5084, 0.006, 0.7123], ["O", 0.9501, 0.0264, 0.7209], ["O", 0.3173, 0.9962, 0.9077], ["O", 0.4836, 0.9836, 0.9636], ["O", 0.8137, 0.165, 0.6608], ["Zr", 0.0863, 0.9301, 0.7452], ["O", 0.6642, 0.3349, 0.6587], ["O", 0.7231, 0.7826, 0.8932], ["O", 0.3204, 0.1295, 0.7686], ["O", 0.8374, 0.6929, 0.9613], ["O", 0.3597, 0.687, 0.7203], ["Zr", 0.2111, 0.9225, 0.8649], ["O", 0.27, 0.5832, 0.9053], ["O", 0.5905, 0.8539, 0.8458], ["O", 0.6595, 0.6407, 0.7138], ["Mg", 0.4625, 0.6939, 0.8785], ["Zr", 0.5147, 0.1483, 0.7553], ["Zr", 0.6923, 0.2034, 0.6908], ["O", 0.0739, 0.4398, 0.8325], ["Zr", 0.2969, 0.7905, 0.9257], ["O", 0.7884, 0.7171, 0.7813], ["Zr", 0.6535, 0.025, 0.9375], ["Zr", 0.6128, 0.4475, 0.6956], ["O", 0.8006, 0.5293, 0.9032], ["Zr", 0.3287, 0.0192, 0.6898], ["Mg", 0.986, 0.3332, 0.9403]]}, "structure_after_r2scan": {"lattice_angstrom": [[9.228, 5.328, 0.0], [-9.228, 5.328, 0.0], [0.0, 0.0, 43.974]], "sites_fractional": [["Si", 0.0043, 0.4987, 0.6243], ["Si", 0.1673, 0.8317, 0.6241], ["Si", 0.996, 0.9967, 0.6238], ["Si", 0.165, 0.3319, 0.6222], ["Si", 0.3335, 0.664, 0.6233], ["Si", 0.3273, 0.1633, 0.6232], ["Si", 0.4995, 0.4938, 0.6243], ["Si", 0.6645, 0.8287, 0.623], ["Si", 0.4989, 0.9988, 0.6217], ["Si", 0.6644, 0.3307, 0.6217], ["Si", 0.8314, 0.6632, 0.6242], ["Si", 0.8296, 0.1636, 0.6232], ["C", 0.168, 0.6659, 0.6093], ["C", 0.3317, 0.9985, 0.6089], ["C", 0.1621, 0.1638, 0.6089], ["C", 0.3341, 0.4981, 0.6094], ["C", 0.4993, 0.8311, 0.6092], ["C", 0.4966, 0.3288, 0.6087], ["C", 0.6652, 0.6628, 0.6095], ["C", 0.8304, 0.9969, 0.6093], ["C", 0.6653, 0.1648, 0.6082], ["C", 0.835, 0.4987, 0.6099], ["C", 0.999, 0.831, 0.6101], ["C", 0.9977, 0.3306, 0.6091], ["Si", 0.1669, 0.6666, 0.5663], ["Si", 0.3329, 0.9998, 0.566], ["Si", 0.1655, 0.1659, 0.566], ["Si", 0.3338, 0.4998, 0.5662], ["Si", 0.4997, 0.8327, 0.5659], ["Si", 0.499, 0.3324, 0.566], ["Si", 0.6664, 0.6658, 0.5663], ["Si", 0.8329, 0.9995, 0.5662], ["Si", 0.6664, 0.1664, 0.5656], ["Si", 0.8342, 0.5002, 0.5664], ["Si", 0.9998, 0.8329, 0.5665], ["Si", 0.9992, 0.3329, 0.5661], ["C", 0.1667, 0.5, 0.5517], ["C", 0.3333, 0.8333, 0.5517], ["C", 0.1667, 1.0, 0.5517], ["C", 0.3333, 0.3333, 0.5517], ["C", 0.5, 0.6667, 0.5517], ["C", 0.5, 0.1667, 0.5517], ["C", 0.6667, 0.5, 0.5517], ["C", 0.8333, 0.8333, 0.5517], ["C", 0.6667, 1.0, 0.5517], ["C", 0.8333, 0.3333, 0.5517], ["C", 0.0, 0.6667, 0.5517], ["C", 0.0, 0.1667, 0.5517], ["Si", 0.1667, 0.5, 0.5087], ["Si", 0.3333, 0.8333, 0.5087], ["Si", 0.1667, 1.0, 0.5087], ["Si", 0.3333, 0.3333, 0.5087], ["Si", 0.5, 0.6667, 0.5087], ["Si", 0.5, 0.1667, 0.5087], ["Si", 0.6667, 0.5, 0.5087], ["Si", 0.8333, 0.8333, 0.5087], ["Si", 0.6667, 1.0, 0.5087], ["Si", 0.8333, 0.3333, 0.5087], ["Si", 0.0, 0.6667, 0.5087], ["Si", 0.0, 0.1667, 0.5087], ["C", 0.1667, 0.6667, 0.4943], ["C", 0.3333, 0.0, 0.4943], ["C", 0.1667, 0.1667, 0.4943], ["C", 0.3333, 0.5, 0.4943], ["C", 0.5, 0.8333, 0.4943], ["C", 0.5, 0.3333, 0.4943], ["C", 0.6667, 0.6667, 0.4943], ["C", 0.8333, 0.0, 0.4943], ["C", 0.6667, 0.1667, 0.4943], ["C", 0.8333, 0.5, 0.4943], ["C", 0.0, 0.8333, 0.4943], ["C", 0.0, 0.3333, 0.4943], ["Si", 0.1667, 0.6667, 0.4514], ["Si", 0.3333, 0.0, 0.4514], ["Si", 0.1667, 0.1667, 0.4514], ["Si", 0.3333, 0.5, 0.4514], ["Si", 0.5, 0.8333, 0.4514], ["Si", 0.5, 0.3333, 0.4514], ["Si", 0.6667, 0.6667, 0.4514], ["Si", 0.8333, 0.0, 0.4514], ["Si", 0.6667, 0.1667, 0.4514], ["Si", 0.8333, 0.5, 0.4514], ["Si", 0.0, 0.8333, 0.4514], ["Si", 0.0, 0.3333, 0.4514], ["C", 1.0, 0.5, 0.4372], ["C", 0.1667, 0.8333, 0.4372], ["C", 0.0, 0.0, 0.4372], ["C", 0.1667, 0.3333, 0.4372], ["C", 0.3333, 0.6667, 0.4372], ["C", 0.3333, 0.1667, 0.4372], ["C", 0.5, 0.5, 0.4372], ["C", 0.6667, 0.8333, 0.4372], ["C", 0.5, 1.0, 0.4372], ["C", 0.6667, 0.3333, 0.4372], ["C", 0.8333, 0.6667, 0.4372], ["C", 0.8333, 0.1667, 0.4372], ["Si", 1.0, 0.5, 0.3942], ["Si", 0.1667, 0.8333, 0.3942], ["Si", 0.0, 0.0, 0.3942], ["Si", 0.1667, 0.3333, 0.3942], ["Si", 0.3333, 0.6667, 0.3942], ["Si", 0.3333, 0.1667, 0.3942], ["Si", 0.5, 0.5, 0.3942], ["Si", 0.6667, 0.8333, 0.3942], ["Si", 0.5, 1.0, 0.3942], ["Si", 0.6667, 0.3333, 0.3942], ["Si", 0.8333, 0.6667, 0.3942], ["Si", 0.8333, 0.1667, 0.3942], ["C", 0.1667, 0.6667, 0.3798], ["C", 0.3333, 0.0, 0.3798], ["C", 0.1667, 0.1667, 0.3798], ["C", 0.3333, 0.5, 0.3798], ["C", 0.5, 0.8333, 0.3798], ["C", 0.5, 0.3333, 0.3798], ["C", 0.6667, 0.6667, 0.3798], ["C", 0.8333, 0.0, 0.3798], ["C", 0.6667, 0.1667, 0.3798], ["C", 0.8333, 0.5, 0.3798], ["C", 0.0, 0.8333, 0.3798], ["C", 0.0, 0.3333, 0.3798], ["H", 0.1667, 0.6667, 0.3555], ["H", 0.3333, 0.0, 0.3555], ["H", 0.1667, 0.1667, 0.3555], ["H", 0.3333, 0.5, 0.3555], ["H", 0.5, 0.8333, 0.3555], ["H", 0.5, 0.3333, 0.3555], ["H", 0.6667, 0.6667, 0.3555], ["H", 0.8333, 0.0, 0.3555], ["H", 0.6667, 0.1667, 0.3555], ["H", 0.8333, 0.5, 0.3555], ["H", 0.0, 0.8333, 0.3555], ["H", 0.0, 0.3333, 0.3555], ["Si", 0.0007, 0.5027, 0.9991], ["Si", 0.1704, 0.8361, 0.9981], ["Si", 0.005, 0.0037, 1.0], ["Si", 0.1652, 0.3344, 0.0002], ["Si", 0.3336, 0.6655, 0.9992], ["Si", 0.3368, 0.1709, 0.0017], ["Si", 0.5012, 0.5014, 0.0006], ["Si", 0.6695, 0.8367, 0.9996], ["Si", 0.4965, 0.9986, 0.0012], ["Si", 0.6657, 0.3329, 0.9986], ["Si", 0.8344, 0.6726, 0.9996], ["Si", 0.8311, 0.1678, 0.001], ["C", 0.1683, 0.6689, 0.013], ["C", 0.3325, 0.0008, 0.0147], ["C", 0.1678, 0.1698, 0.0145], ["C", 0.3327, 0.5001, 0.0142], ["C", 0.5005, 0.8324, 0.0138], ["C", 0.5028, 0.3365, 0.0147], ["C", 0.6678, 0.6699, 0.0139], ["C", 0.8365, 0.0024, 0.014], ["C", 0.6644, 0.166, 0.0145], ["C", 0.8341, 0.5037, 0.0133], ["C", 0.0033, 0.836, 0.0134], ["C", 0.9992, 0.3352, 0.014], ["Si", 0.1668, 0.6673, 0.0566], ["Si", 0.3328, 0.9996, 0.0574], ["Si", 0.1665, 0.1672, 0.0573], ["Si", 0.3329, 0.4999, 0.0572], ["Si", 0.5001, 0.8326, 0.057], ["Si", 0.5009, 0.334, 0.0573], ["Si", 0.6669, 0.6672, 0.0571], ["Si", 0.8339, 0.0002, 0.0571], ["Si", 0.6659, 0.1666, 0.0572], ["Si", 0.8334, 0.5008, 0.0566], ["Si", 0.0009, 0.8335, 0.0568], ["Si", 0.9998, 0.3338, 0.0571], ["C", 0.1667, 0.5, 0.0714], ["C", 0.3333, 0.8333, 0.0714], ["C", 0.1667, 1.0, 0.0714], ["C", 0.3333, 0.3333, 0.0714], ["C", 0.5, 0.6667, 0.0714], ["C", 0.5, 0.1667, 0.0714], ["C", 0.6667, 0.5, 0.0714], ["C", 0.8333, 0.8333, 0.0714], ["C", 0.6667, 1.0, 0.0714], ["C", 0.8333, 0.3333, 0.0714], ["C", 0.0, 0.6667, 0.0714], ["C", 0.0, 0.1667, 0.0714], ["Si", 0.1667, 0.5, 0.1145], ["Si", 0.3333, 0.8333, 0.1145], ["Si", 0.1667, 1.0, 0.1145], ["Si", 0.3333, 0.3333, 0.1145], ["Si", 0.5, 0.6667, 0.1145], ["Si", 0.5, 0.1667, 0.1145], ["Si", 0.6667, 0.5, 0.1145], ["Si", 0.8333, 0.8333, 0.1145], ["Si", 0.6667, 1.0, 0.1145], ["Si", 0.8333, 0.3333, 0.1145], ["Si", 0.0, 0.6667, 0.1145], ["Si", 0.0, 0.1667, 0.1145], ["C", 0.1667, 0.6667, 0.1289], ["C", 0.3333, 0.0, 0.1289], ["C", 0.1667, 0.1667, 0.1289], ["C", 0.3333, 0.5, 0.1289], ["C", 0.5, 0.8333, 0.1289], ["C", 0.5, 0.3333, 0.1289], ["C", 0.6667, 0.6667, 0.1289], ["C", 0.8333, 0.0, 0.1289], ["C", 0.6667, 0.1667, 0.1289], ["C", 0.8333, 0.5, 0.1289], ["C", 0.0, 0.8333, 0.1289], ["C", 0.0, 0.3333, 0.1289], ["Si", 0.1667, 0.6667, 0.1718], ["Si", 0.3333, 0.0, 0.1718], ["Si", 0.1667, 0.1667, 0.1718], ["Si", 0.3333, 0.5, 0.1718], ["Si", 0.5, 0.8333, 0.1718], ["Si", 0.5, 0.3333, 0.1718], ["Si", 0.6667, 0.6667, 0.1718], ["Si", 0.8333, 0.0, 0.1718], ["Si", 0.6667, 0.1667, 0.1718], ["Si", 0.8333, 0.5, 0.1718], ["Si", 0.0, 0.8333, 0.1718], ["Si", 0.0, 0.3333, 0.1718], ["C", 1.0, 0.5, 0.186], ["C", 0.1667, 0.8333, 0.186], ["C", 0.0, 0.0, 0.186], ["C", 0.1667, 0.3333, 0.186], ["C", 0.3333, 0.6667, 0.186], ["C", 0.3333, 0.1667, 0.186], ["C", 0.5, 0.5, 0.186], ["C", 0.6667, 0.8333, 0.186], ["C", 0.5, 1.0, 0.186], ["C", 0.6667, 0.3333, 0.186], ["C", 0.8333, 0.6667, 0.186], ["C", 0.8333, 0.1667, 0.186], ["Si", 1.0, 0.5, 0.229], ["Si", 0.1667, 0.8333, 0.229], ["Si", 0.0, 0.0, 0.229], ["Si", 0.1667, 0.3333, 0.229], ["Si", 0.3333, 0.6667, 0.229], ["Si", 0.3333, 0.1667, 0.229], ["Si", 0.5, 0.5, 0.229], ["Si", 0.6667, 0.8333, 0.229], ["Si", 0.5, 1.0, 0.229], ["Si", 0.6667, 0.3333, 0.229], ["Si", 0.8333, 0.6667, 0.229], ["Si", 0.8333, 0.1667, 0.229], ["C", 0.1667, 0.6667, 0.2434], ["C", 0.3333, 0.0, 0.2434], ["C", 0.1667, 0.1667, 0.2434], ["C", 0.3333, 0.5, 0.2434], ["C", 0.5, 0.8333, 0.2434], ["C", 0.5, 0.3333, 0.2434], ["C", 0.6667, 0.6667, 0.2434], ["C", 0.8333, 0.0, 0.2434], ["C", 0.6667, 0.1667, 0.2434], ["C", 0.8333, 0.5, 0.2434], ["C", 0.0, 0.8333, 0.2434], ["C", 0.0, 0.3333, 0.2434], ["H", 0.1667, 0.6667, 0.2677], ["H", 0.3333, 0.0, 0.2677], ["H", 0.1667, 0.1667, 0.2677], ["H", 0.3333, 0.5, 0.2677], ["H", 0.5, 0.8333, 0.2677], ["H", 0.5, 0.3333, 0.2677], ["H", 0.6667, 0.6667, 0.2677], ["H", 0.8333, 0.0, 0.2677], ["H", 0.6667, 0.1667, 0.2677], ["H", 0.8333, 0.5, 0.2677], ["H", 0.0, 0.8333, 0.2677], ["H", 0.0, 0.3333, 0.2677], ["Zr", 0.8166, 0.0301, 0.7546], ["Zr", 0.6893, 0.5737, 0.8779], ["O", 0.9527, 0.7682, 0.7148], ["O", 0.4867, 0.5147, 0.8978], ["O", 0.6862, 0.8541, 0.9619], ["O", 0.7922, 0.4145, 0.7087], ["O", 0.0813, 0.5759, 0.7193], ["O", 0.3412, 0.6625, 0.6613], ["O", 0.0174, 0.0026, 0.9621], ["O", 0.6809, 0.9108, 0.7868], ["O", 0.3533, 0.4816, 0.8475], ["Zr", 0.2556, 0.4817, 0.8057], ["O", 0.0317, 0.9048, 0.9063], ["Zr", 0.5032, 0.9189, 0.8103], ["O", 0.2634, 0.2553, 0.9111], ["O", 0.8951, 0.0011, 0.8398], ["Zr", 0.7512, 0.314, 0.88], ["O", 0.1372, 0.4932, 0.7683], ["O", 0.4172, 0.9158, 0.769], ["O", 0.0799, 0.7495, 0.7744], ["O", 0.4957, 0.5051, 0.9636], ["O", 0.8614, 0.4539, 0.781], ["Zr", 0.9009, 0.6403, 0.8068], ["O", 0.7614, 0.6614, 0.8383], ["O", 0.6815, 0.8778, 0.7195], ["O", 0.919, 0.2258, 0.7764], ["O", 0.7594, 0.1646, 0.8469], ["Mg", 0.7359, 0.805, 0.8153], ["O", 0.6188, 0.148, 0.7938], ["O", 0.3287, 0.654, 0.9615], ["Mg", 0.9676, 0.6207, 0.6887], ["O", 0.8413, 0.4553, 0.8413], ["O", 0.0583, 0.8486, 0.8292], ["O", 0.8239, 0.1666, 0.9634], ["O", 0.2305, 0.1144, 0.8536], ["O", 0.1649, 0.3357, 0.6596], ["O", 0.9818, 0.9826, 0.7773], ["O", 0.6561, 0.1165, 0.8992], ["O", 0.9954, 0.4976, 0.9616], ["Zr", 0.1919, 0.4989, 0.6937], ["Mg", 0.0994, 0.5047, 0.8749], ["O", 0.8294, 0.6617, 0.662], ["O", 0.2114, 0.0871, 0.7157], ["Zr", 0.108, 0.1735, 0.6927], ["O", 0.1765, 0.8367, 0.6615], ["Mg", 0.6123, 0.5747, 0.7577], ["O", 0.5037, 0.2035, 0.7052], ["O", 0.6604, 0.8216, 0.6609], ["O", 0.2351, 0.8668, 0.7254], ["O", 0.4914, 0.8335, 0.9101], ["Zr", 0.9324, 0.3879, 0.7426], ["Zr", 0.2063, 0.0467, 0.9328], ["O", 0.5609, 0.3449, 0.868], ["Zr", 0.8137, 0.8174, 0.6941], ["Zr", 0.3401, 0.4613, 0.9346], ["O", 0.8344, 0.0244, 0.9133], ["Zr", 0.2402, 0.7131, 0.7569], ["O", 0.1613, 0.712, 0.885], ["O", 0.9386, 0.3567, 0.8988], ["O", 0.0171, 0.3003, 0.7109], ["O", 0.2758, 0.3609, 0.7154], ["Zr", 0.0801, 0.0549, 0.8182], ["O", 0.1588, 0.3384, 0.9621], ["O", 0.0279, 0.5082, 0.6613], ["Mg", 0.8276, 0.5077, 0.9458], ["O", 0.3797, 0.9402, 0.8416], ["Zr", 0.8618, 0.308, 0.8126], ["O", 0.9841, 0.9954, 0.6616], ["Zr", 0.8547, 0.8526, 0.9308], ["O", 0.4188, 0.4966, 0.7765], ["O", 0.1997, 0.2584, 0.7981], ["O", 0.3347, 0.1711, 0.965], ["O", 0.4995, 0.9987, 0.6597], ["O", 0.5354, 0.364, 0.747], ["Zr", 0.7495, 0.9936, 0.8709], ["O", 0.3028, 0.1501, 0.6602], ["O", 0.5055, 0.4794, 0.6612], ["O", 0.1838, 0.8449, 0.9601], ["O", 0.3407, 0.7016, 0.8015], ["O", 0.7404, 0.1731, 0.7349], ["Zr", 0.3632, 0.3198, 0.8697], ["O", 0.6722, 0.3351, 0.9623], ["Zr", 0.3254, 0.2983, 0.7565], ["Zr", 0.5056, 0.8189, 0.6932], ["O", 0.5041, 0.9867, 0.7127], ["O", 0.9482, 0.0101, 0.7207], ["O", 0.314, 0.9738, 0.9075], ["O", 0.4877, 0.9833, 0.9638], ["O", 0.8135, 0.1593, 0.6604], ["Zr", 0.0826, 0.9102, 0.7453], ["O", 0.6602, 0.3261, 0.6589], ["O", 0.7219, 0.7664, 0.8941], ["O", 0.3149, 0.1059, 0.7693], ["O", 0.836, 0.6852, 0.9616], ["O", 0.3563, 0.6684, 0.7204], ["Zr", 0.2091, 0.9015, 0.8647], ["O", 0.2635, 0.5614, 0.9058], ["O", 0.5875, 0.8305, 0.8461], ["O", 0.6598, 0.621, 0.7142], ["Mg", 0.4561, 0.6739, 0.8786], ["Zr", 0.5094, 0.1246, 0.7554], ["Zr", 0.6859, 0.1872, 0.6901], ["O", 0.0672, 0.4137, 0.8321], ["Zr", 0.2906, 0.7692, 0.9256], ["O", 0.7806, 0.6891, 0.7821], ["Zr", 0.6494, 0.0113, 0.9372], ["Zr", 0.6004, 0.4274, 0.6954], ["O", 0.7991, 0.5116, 0.9029], ["Zr", 0.3235, 0.0036, 0.6896], ["Mg", 0.9833, 0.3264, 0.9407]]}, "definitions": "The barrier for holes is the channel's valence edge less the insulator's, and that for electrons is the insulator's conduction edge less the channel's. By our own rule, the glass's valence edge passes over one filled level for every 20 anions, which in oxides usually puts it 0.2 to 0.7 eV under the highest, and with nitrogen can put it further. Its conduction edge passes over up to as many empty levels that are spread over fewer than ten atoms.", "run_times": ["r²SCAN and HSE06 on the channel's crystal (8 atoms): 8 s on 16 vCPUs (Intel Xeon).", "melt, quench and vibrations of the glass with PET-MAD, 6 runs (98 atoms): 1,348 to 2,539 s each on 4 vCPUs (AMD EPYC).", "r²SCAN relaxation of the glass in the DFT code, 6 runs (98 atoms): 128 to 372 s each on 16 vCPUs (AMD EPYC, Intel Xeon).", "levels of the glass in the DFT code, once with HSE06 and twice with dielectric-dependent PBE0, 6 runs (98 atoms): 221 to 658 s each on 16 vCPUs (AMD EPYC, Intel Xeon).", "melt and quench of the insulator on the channel with PET-MAD, 10 runs (278 atoms): 1,064 to 1,774 s each on 16 vCPUs (AMD EPYC).", "r²SCAN relaxation of the stack in the DFT code, 10 runs (374 atoms): 166 to 396 s each on 16 vCPUs (AMD EPYC, Intel Xeon)."]}